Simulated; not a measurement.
{"property": "core-level binding energies and their shifts (XPS)", "surface": "bare Rh(111)", "species": "What this step leaves on the surface.", "step": "Dissociative adsorption, on bare Rh(111): Ni(CO)₄ dissociates at its bond to CO", "equation": "Ni(CO)₄ → Ni(CO)₃* + CO*", "notation": "A star marks what is bound to the surface. CO is carbonyl.", "molecules": ["Ni(CO)₄, tetracarbonylnickel"], "structure_from": "r²SCAN+rVV10 in our DFT code relaxed it, after a search with a learned potential. In that functional the step's energy is -4.27 eV, where a negative one is downhill. That doesn't show that the step occurs, and the product may have lower forms.", "series": ["Core levels after a step on several surfaces: Ni(CO)₄ dissociates at its bond to CO, changing the surface"], "slab": "The slab was cut from the bulk crystal, with 4 atomic layers. The lowest 2 are held at the bulk's places. Here its cell has 64 Rh, Ni, 4 C and 4 O in all, on 0.99 nm², which makes 1.01 of the added species per nm².", "definition": "A binding energy is the energy that takes one electron out of that atom's core shell, with the other electrons relaxed and the nuclei held, as in the main line of an X-ray photoelectron spectrum (XPS). It counts from the Fermi level. For a shift from a gas, the clean face's work function is added. A shift is this line less the other, so that a positive one is a higher binding energy. Its initial-state part is the change in the depth of the shell's Kohn–Sham level without a hole, and its final-state part is the rest, which is negative where the hole is better screened. Satellites, multiplets and vibrations are left out.", "method": "Plane-wave PAW DFT in VASP 6.6.1, in r²SCAN, RPBE and PBEsol, all on that one structure, with a cutoff of 450 eV, real-space projectors, Gaussian smearing of 0.15 eV, a Γ-centred 3×3 mesh, and the Coulomb kernel cut off across the vacuum. The PAW files are Rh, Ni, C and O. Each energy is the difference of two self-consistent total energies, with and without the hole (ΔSCF). The hole is spherical and has no spin, and the rest of the core is frozen. The runs have no spin. The electron goes to the Fermi level. Our own classical correction, for a charge and its mirror image with the calculated dipole, takes out the repulsion of the hole's periodic images. Charges are Bader's, from critic2, and count the hole's own. They're only a rough guide to a shift, since a hole makes its atom's basin swell, and the border between two atoms of one element moves easily. So a species' gain of Bader electrons overstates what the hole draws from the slab, most of all where its atom is bonded to the surface. A bond here is a distance within about 0.4 Å of the sum of two covalent radii.", "scale": "The calculation gives only differences, so each functional is made to match one measured line of each element, which no shift depends on: Ni 2p3/2 at 852.8 eV from the Fermi level in NiAl (as given by Hsu et al., 1988); C 1s at 290.84 eV in CH4 gas (as given by Wang and Chong, 2025); O 1s at 539.9 eV in H2O gas (as given by Ozaki et al., 2016); Rh 3d5/2 at 307.2 eV from the Fermi level in rhodium (as given by the X-Ray Data Booklet).", "known_errors": "Our lab check was on faces of metals, clean and with atoms or small molecules. r²SCAN missed 19 measured shifts of the substrate's own top atoms by 0.07 eV on average, or 20% of their mean size (RPBE by 0.06 eV and PBEsol by 0.06 eV), and by 0.1 at most, and had the right sign in 15 of the 15 of 0.2 eV or more. It missed 34 binding energies by 0.20 eV on average, or 0.05% (RPBE by 0.26 eV and PBEsol by 0.27 eV), and by 0.7 at most. In a change of those from one species or surface to another it missed by 0.29 eV, or 23% of the changes' mean size. That met our own marks. It had no case like this one, with such a species on this sort of substrate, so these values' errors may be larger. A transition metal's own line in a compound is less sure: r²SCAN missed 6 measured shifts of Ti, Cr, Fe and Co between gases by 0.45 eV on average, or 18% (HSE06 by 0.30 eV). The scale of Ni is set in a metallic crystal, and carries over to other materials less well. On such scales r²SCAN's binding energies of gases were off from measurements by -0.1 to +0.1 eV for Sn, -1.2 to -0.3 eV for Ti, -1.1 to -0.3 eV for Cr, +0.3 to +0.4 eV for Fe and +0.2 to +0.9 eV for Co (at most 0.3%), and no other element was tested. A distance between such a line and another element's has that error too, and shifts between like compounds should be surer. On the molecules by which we chose the PAW files, r²SCAN's shifts differed on average from those of all-electron PySCF, whose whole core relaxes, by 0.08 eV for Ni (8%; 3 molecules; 0.23 eV in the final-state part alone), 0.05 eV for C (1%; 10 molecules; 0.03 eV in the final-state part alone) and 0.03 eV for O (2%; 8 molecules; 0.05 eV in the final-state part alone). No all-electron calculation has tested the frozen core of Rh. In tests on Al, Cu or Ru, a line moved by 0.02 eV on average and 0.07 at most with the holes twice as far apart, at the same coverage (6 holes, in PBEsol); by 0.01 eV on average and 0.02 at most with a finer k-mesh (6 holes, in PBEsol); by 0.04 eV on average and 0.14 at most with a cutoff of 600 eV and exact projectors (6 holes, in r²SCAN). At the top of a tall species the holes' distance moved one by 0.11 eV. No thicker slab of a metal was tested. No shift of a surface species from a free molecule was checked against measurements, and such a one also has the error of the face's vacuum level. The lines are for this coverage, and include the field of the species in the other cells. In three PBEsol tests outside metals, a quarter of the coverage moved a line by 0.14 to 0.37 eV, or 14 to 27% of the species' change to the vacuum level. A line also depends on its structure: bonds 0.02 Å shorter moved one molecule's Hf 4f by 0.22 eV.", "substrate": {"about": "Its own lines are of a hole in a supercell of 64 atoms of the bulk crystal, at the slab's calculated lattice. The scales' crystals have lattices of their own, so even a pure metal's line can differ a little from the one that sets its scale.", "binding_energy_eV": {"Rh 3d5/2": {"r²SCAN": 307.22, "RPBE": 307.22, "PBEsol": 307.22}}, "clean_face's_work_function_eV": {"r²SCAN": 5.14, "RPBE": 4.97, "PBEsol": 5.29}, "work_function_with_the_species_in_r²SCAN_eV": 5.76}, "lines": [{"line": "Ni 2p3/2", "atom": "Ni1", "which_is": "Ni in C3NiO3, bonded to 3 C, and to 3 Rh of the surface", "atoms_like_it_with_itself": 1, "bond_lengths_ang": {"C": [1.77, 1.95, 1.95], "surface Rh": [2.52, 2.52, 2.58]}, "height_over_the_clean_face's_outermost_heavy_atom_ang": 2.1, "binding_energy_eV": {"r²SCAN": 853.04, "RPBE": 853.05, "PBEsol": 853.04}, "shifts": [{"from": "free Ni(CO)4's Ni bonded to 4 C", "eV": {"r²SCAN": -3.64, "RPBE": -3.62, "PBEsol": -3.44}, "initial-state_part_in_r²SCAN_eV": -1.21, "final-state_part_in_r²SCAN_eV": -2.43}], "in_r²SCAN": {"bader_charge_without_and_with_the_hole_e": [0.45, 0.52], "species'_gain_of_bader_electrons_with_the_hole": 0.85, "correction_for_the_hole's_images_already_included_eV": -0.01}}, {"line": "C 1s", "atom": "C2", "which_is": "C in CO, bonded to O, and to 3 Rh of the surface", "atoms_like_it_with_itself": 1, "bond_lengths_ang": {"O": [1.18], "surface Rh": [2.06, 2.06, 2.06]}, "height_over_the_clean_face's_outermost_heavy_atom_ang": 1.4, "binding_energy_eV": {"r²SCAN": 285.25, "RPBE": 285.22, "PBEsol": 285.41}, "shifts": [{"from": "free Ni(CO)4's C bonded to O and Ni", "eV": {"r²SCAN": -3.63, "RPBE": -3.48, "PBEsol": -3.31}, "initial-state_part_in_r²SCAN_eV": -0.23, "final-state_part_in_r²SCAN_eV": -3.4}], "in_r²SCAN": {"bader_charge_without_and_with_the_hole_e": [0.77, 0.06], "species'_gain_of_bader_electrons_with_the_hole": 1.17, "correction_for_the_hole's_images_already_included_eV": 0.0}}, {"line": "O 1s", "atom": "O3", "which_is": "O in CO, bonded to C", "atoms_like_it_with_itself": 1, "bond_lengths_ang": {"C": [1.18]}, "height_over_the_clean_face's_outermost_heavy_atom_ang": 2.6, "binding_energy_eV": {"r²SCAN": 530.31, "RPBE": 530.34, "PBEsol": 530.43}, "shifts": [{"from": "free Ni(CO)4's O bonded to C", "eV": {"r²SCAN": -4.84, "RPBE": -4.77, "PBEsol": -4.6}, "initial-state_part_in_r²SCAN_eV": -1.36, "final-state_part_in_r²SCAN_eV": -3.48}], "in_r²SCAN": {"bader_charge_without_and_with_the_hole_e": [-1.11, -0.73], "species'_gain_of_bader_electrons_with_the_hole": 0.91, "correction_for_the_hole's_images_already_included_eV": 0.0}}, {"line": "C 1s", "atom": "C4", "which_is": "C in C3NiO3, bonded to O and Ni, and to Rh of the surface", "atoms_like_it_with_itself": 2, "bond_lengths_ang": {"O": [1.17], "Ni": [1.95], "surface Rh": [1.93]}, "height_over_the_clean_face's_outermost_heavy_atom_ang": 2.1, "binding_energy_eV": {"r²SCAN": 285.71, "RPBE": 285.6, "PBEsol": 285.8}, "shifts": [{"from": "free Ni(CO)4's C bonded to O and Ni", "eV": {"r²SCAN": -3.18, "RPBE": -3.1, "PBEsol": -2.93}, "initial-state_part_in_r²SCAN_eV": 0.02, "final-state_part_in_r²SCAN_eV": -3.2}], "in_r²SCAN": {"bader_charge_without_and_with_the_hole_e": [0.88, 0.17], "species'_gain_of_bader_electrons_with_the_hole": 1.04, "correction_for_the_hole's_images_already_included_eV": 0.0}}, {"line": "C 1s", "atom": "C5", "which_is": "C in C3NiO3, bonded to O and Ni", "atoms_like_it_with_itself": 1, "bond_lengths_ang": {"O": [1.14], "Ni": [1.77]}, "height_over_the_clean_face's_outermost_heavy_atom_ang": 3.8, "binding_energy_eV": {"r²SCAN": 285.91, "RPBE": 285.72, "PBEsol": 285.91}, "shifts": [{"from": "free Ni(CO)4's C bonded to O and Ni", "eV": {"r²SCAN": -2.98, "RPBE": -2.98, "PBEsol": -2.81}, "initial-state_part_in_r²SCAN_eV": -0.27, "final-state_part_in_r²SCAN_eV": -2.71}], "in_r²SCAN": {"bader_charge_without_and_with_the_hole_e": [1.04, 0.42], "species'_gain_of_bader_electrons_with_the_hole": 0.95, "correction_for_the_hole's_images_already_included_eV": -0.01}}, {"line": "O 1s", "atom": "O6", "which_is": "O in C3NiO3, bonded to C", "atoms_like_it_with_itself": 2, "bond_lengths_ang": {"C": [1.17]}, "height_over_the_clean_face's_outermost_heavy_atom_ang": 2.9, "binding_energy_eV": {"r²SCAN": 531.24, "RPBE": 531.22, "PBEsol": 531.28}, "shifts": [{"from": "free Ni(CO)4's O bonded to C", "eV": {"r²SCAN": -3.92, "RPBE": -3.89, "PBEsol": -3.74}, "initial-state_part_in_r²SCAN_eV": -0.84, "final-state_part_in_r²SCAN_eV": -3.08}], "in_r²SCAN": {"bader_charge_without_and_with_the_hole_e": [-1.12, -0.73], "species'_gain_of_bader_electrons_with_the_hole": 0.89, "correction_for_the_hole's_images_already_included_eV": -0.01}}, {"line": "O 1s", "atom": "O7", "which_is": "O in C3NiO3, bonded to C", "atoms_like_it_with_itself": 1, "bond_lengths_ang": {"C": [1.14]}, "height_over_the_clean_face's_outermost_heavy_atom_ang": 4.9, "doubt": "The hole draws much of an electron from the slab, although it lies over 4 Å above the surface. That state may be weak in a spectrum, whose main line would then lie higher.", "binding_energy_eV": {"r²SCAN": 532.58, "RPBE": 532.52, "PBEsol": 532.58}, "shifts": [{"from": "free Ni(CO)4's O bonded to C", "eV": {"r²SCAN": -2.57, "RPBE": -2.59, "PBEsol": -2.44}, "initial-state_part_in_r²SCAN_eV": -0.17, "final-state_part_in_r²SCAN_eV": -2.4}], "in_r²SCAN": {"bader_charge_without_and_with_the_hole_e": [-1.11, -0.7], "species'_gain_of_bader_electrons_with_the_hole": 0.9, "correction_for_the_hole's_images_already_included_eV": -0.05}}, {"line": "Rh 3d5/2", "atom": "Rh8", "which_is": "surface Rh bonded to 9 Rh, and to C and Ni of the species", "atoms_like_it_with_itself": 1, "bond_lengths_ang": {"Rh": "2.70 to 2.72", "species C": [2.06], "species Ni": [2.58]}, "height_over_the_clean_face's_outermost_heavy_atom_ang": 0.1, "binding_energy_eV": {"r²SCAN": 306.91, "RPBE": 306.91, "PBEsol": 306.9}, "shifts": [{"from": "the substrate's own line", "eV": {"r²SCAN": -0.31, "RPBE": -0.31, "PBEsol": -0.32}, "initial-state_part_in_r²SCAN_eV": -0.46, "final-state_part_in_r²SCAN_eV": 0.15}], "in_r²SCAN": {"bader_charge_without_and_with_the_hole_e": [0.0, -0.12], "correction_for_the_hole's_images_already_included_eV": 0.0}}, {"line": "Rh 3d5/2", "atom": "Rh9", "which_is": "surface Rh bonded to 9 Rh, and to C and Ni of the species", "atoms_like_it_with_itself": 2, "bond_lengths_ang": {"Rh": "2.66 to 2.79", "species C": [1.93], "species Ni": [2.52]}, "height_over_the_clean_face's_outermost_heavy_atom_ang": 0.2, "binding_energy_eV": {"r²SCAN": 307.47, "RPBE": 307.43, "PBEsol": 307.39}, "shifts": [{"from": "the substrate's own line", "eV": {"r²SCAN": 0.25, "RPBE": 0.21, "PBEsol": 0.17}, "initial-state_part_in_r²SCAN_eV": -0.05, "final-state_part_in_r²SCAN_eV": 0.3}], "in_r²SCAN": {"bader_charge_without_and_with_the_hole_e": [0.01, -0.1], "correction_for_the_hole's_images_already_included_eV": 0.0}}, {"line": "Rh 3d5/2", "atom": "Rh10", "which_is": "surface Rh bonded to 9 Rh, and to C of the species", "atoms_like_it_with_itself": 2, "bond_lengths_ang": {"Rh": "2.62 to 2.73", "species C": [2.06]}, "height_over_the_clean_face's_outermost_heavy_atom_ang": 0.1, "binding_energy_eV": {"r²SCAN": 306.91, "RPBE": 306.91, "PBEsol": 306.9}, "shifts": [{"from": "the substrate's own line", "eV": {"r²SCAN": -0.31, "RPBE": -0.31, "PBEsol": -0.32}, "initial-state_part_in_r²SCAN_eV": -0.44, "final-state_part_in_r²SCAN_eV": 0.13}], "in_r²SCAN": {"bader_charge_without_and_with_the_hole_e": [0.05, -0.08], "correction_for_the_hole's_images_already_included_eV": 0.0}}], "agreement_of_the_functionals": {"shifts_whose_sign_they_agree_on": 10, "shifts_whose_sign_they_disagree_on": 0, "their_mean_span": "0.16 eV, or 6% of the shifts' mean size"}, "clean_face's_top_atoms'_binding_energies_in_r²SCAN_eV": ["Rh bonded to 9 Rh, 0.0 Å deep: 306.79", "Rh bonded to 12 Rh, 2.2 Å deep: 307.41"], "structure": {"about": "In Å, with z along the outward normal. The atoms with lines are numbered, and the rest of the species and the slab's nearest atoms follow.", "cell_ang": [[10.714, 0.0, 0.0], [-5.357, 9.279, 0.0], [0.0, 0.0, 22.0]], "atoms": ["Ni1 0.00 0.00 0.00", "C2 -2.74 1.58 -0.72", "O3 -2.81 1.62 0.46", "C4 1.70 0.94 -0.07", "C5 -0.50 0.29 1.67", "O6 2.42 1.28 0.78", "O7 -0.81 0.47 2.75", "Rh8 -1.37 0.79 -2.04", "Rh9 1.35 0.82 -1.96", "Rh10 -2.71 3.14 -2.07", "C 0.03 -1.94 -0.07", "O 0.09 -2.73 0.78", "Rh -0.03 -1.58 -1.96", "Rh -4.08 0.77 -2.07", "Rh -4.03 5.40 -2.14", "Rh -1.37 5.43 -2.14", "Rh 2.66 3.13 -2.14", "Rh 4.02 0.79 -2.14", "Rh -4.05 3.88 -4.30", "Rh -1.36 3.87 -4.30", "Rh -5.41 3.12 -2.15", "Rh -0.01 3.14 -2.14", "Rh -1.36 -0.75 -4.27", "Rh -0.03 1.55 -4.27", "Rh -2.70 1.56 -4.29", "Rh -2.73 -1.56 -2.14", "Rh 2.68 -1.55 -2.14", "Rh 2.64 1.55 -4.28", "Rh 1.30 -0.75 -4.27", "Rh 3.98 5.41 -2.14"]}, "run_times": ["the ground state of a slab in VASP, in PBEsol and then RPBE and then r²SCAN (73 atoms): 1,360 s on 16 vCPUs (AMD EPYC).", "a core hole of a slab in VASP, in PBEsol and then RPBE and then r²SCAN, 10 runs (73 atoms): 1,684 to 3,101 s each on 16 vCPUs (AMD EPYC, Intel Xeon)."]}